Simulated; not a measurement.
{"formula": "Zr4AuN2", "space_group": "Cmcm", "property": "relaxed structure and formation energy", "method": {"name": "r²SCAN", "program": "our DFT code", "known_error": "On compounds other than oxides and halides in our tests, it missed measured formation enthalpies by 0.06 eV per atom and volumes by 1.6% on average. Its competing phases and elements may have used any of our builds. Put on one zero, their energies agreed within 0.13 meV per atom in nine of ten, but about one magnetic run in fifty ended in another state."}, "notes": ["A learned potential took the relaxation's first steps, and DFT finished it. No distortion of lower symmetry was looked for, except any that an order of spins or orbitals brings, so the crystal may be unstable against one.", "The values with spin–orbit coupling rest on a further run, with no atom moved. All the others leave it out. In our tests on six compounds, our DFT code and VASP differed by 0.01 eV per atom on average in the coupling's effect on the formation energy.", "The hull is built from a list of measured and predicted phases of these elements, in the same method. Most of those were relaxed by a learned potential and then loosely by DFT, which in a few left the potential's cell as it was.", "In our tests the cohesive energies of 22 transition metals missed by 0.4 eV per atom on average, and a compound carries its elements' errors in proportion.", "The states at the Fermi level are averaged over about 0.1 eV.", "A label such as Zr1 counts that element's sites, in the structure's order.", "The formation energy is relative to ω-Zr (lower in r²SCAN than its usual form), fcc Au and N₂ molecules.", "Our list of phases has no other structure of this formula, so none was compared."], "structure": {"cell": {"a": 3.357, "b": 11.281, "c": 11.863}, "sites": [["Zr", "4a", 0, 0, 0], ["Zr", "4c", 0, 0.4192, 0.25], ["Zr", "8f", 0, 0.2596, 0.6033], ["Au", "4c", 0, 0.115, 0.25], ["N", "8f", 0, 0.3678, 0.0613]], "relaxed_in": "r²SCAN", "before_relaxation": {"source": "a calculated one from the Alexandria database", "space_group": "Cmcm", "cell": {"a": 3.38, "b": 11.335, "c": 11.94}, "sites": [["Zr", "4a", 0, 0, 0], ["Zr", "4c", 0, 0.4182, 0.25], ["Zr", "8f", 0, 0.2595, 0.603], ["Au", "4c", 0, 0.1143, 0.25], ["N", "8f", 0, 0.3673, 0.0613]]}}, "values": {"formation_energy_eV_per_atom": -1.349, "energy_above_hull_meV_per_atom": 31, "cohesive_energy_eV_per_atom": 6.46, "band_gap_eV": 0.0, "states_at_fermi_level_per_eV_per_atom": 0.41, "unenhanced_sommerfeld_coefficient_mJ_per_K2_per_mol_of_atoms": 0.97, "density_g_per_cm3": 8.72, "volume_Å3_per_atom": 16.04, "magnetic_order": "none", "formation_energy_with_spin_orbit_eV_per_atom": -1.366, "band_gap_with_spin_orbit_eV": 0.0, "states_at_fermi_level_with_spin_orbit_per_eV_per_atom": 0.42, "dimensions_of_bonding": 3, "is_polar": false, "nearest_neighbours_Å": {"Zr–N": 2.26, "Zr–Au": 2.77}, "neighbours": {"Zr1": "4 N at 2.36 Å, 12 Zr at 3.17 to 3.53 Å and 2 Au at 3.24 Å", "Zr2": "2 N at 2.31 Å (151° apart), 2 Au at 2.77 Å and 10 Zr (4 at 3.15, 2 at 3.36 and 4 at 3.53 Å) [1 more Au at 3.43 Å]", "Zr3": "3 N (2 at 2.26 and 1 at 2.30 Å), 2 Au at 2.80 Å and 10 Zr at 2.98 to 3.48 Å", "Au": "8 Zr (2 at 2.77, 4 at 2.80 and 2 at 3.24 Å)", "N": "6 Zr at 2.26 to 2.36 Å [NZr₆ octahedron, angles 81 to 98°]"}, "shortest_distances_of_other_pairs_Å": {"Au–Au": 3.36}, "lowest_mixture_of_other_formulas": [{"formula": "Zr3AuN", "space_group": "Cmcm", "share_of_atoms": 0.714, "formation_energy_eV_per_atom": -1.151, "structure_is_from": "Alexandria"}, {"formula": "ZrN", "space_group": "P6_3/mmc", "share_of_atoms": 0.286, "formation_energy_eV_per_atom": -1.953, "structure_is_from": "our own calculations"}], "energy_above_that_mixture_meV_per_atom": 31}, "notes_on_the_results": {"notes": ["Through its 4 N, Zr1 shares edges with 4 Zr, and corners with 12 Zr (Zr–N–Zr 94 to 175°). Through its 2 N, Zr2 shares corners with 10 Zr (Zr–N–Zr 87 to 163°). Through its 3 N, Zr3 shares edges with 3 Zr, and corners with 9 Zr (Zr–N–Zr 87 to 175°). That count leaves out Au.", "The ZrN in the mixture lies 16 meV per atom below a measured form, which is in space group Fm-3m (COD 1538058).", "No lower state came from starting with parallel spins."]}, "run_times": {"relaxation_and_ground_state": ["The learned potential PET-MAD, first guess at the structure, which DFT may not use (14 atoms): 10 s on 4 vCPUs (AMD EPYC).", "Our DFT code, r²SCAN single point, 2 runs (14 atoms): 17 s (225 k-points, light settings) and 20 s (48 k-points, spin-polarised) on 4 vCPUs (AMD EPYC).", "Our DFT code, r²SCAN single point, 3 runs (14 atoms): from 6 s (225 k-points, spin-polarised, light settings) to 14 s (450 k-points) on 16 vCPUs (AMD EPYC), summing to 32 s.", "Our DFT code, r²SCAN relaxation (14 atoms, 192 k-points, 6 steps): 21 s on 16 vCPUs (AMD EPYC).", "Our DFT code, r²SCAN single point with band energies (14 atoms, 192 k-points, bands at 206 k-points): 21 s on 16 vCPUs (AMD EPYC).", "Our DFT code, r²SCAN single point with density of states (14 atoms, 96 k-points, 768-point k-mesh for the density of states): 15 s on 16 vCPUs (AMD EPYC).", "Our DFT code, r²SCAN+SOC single point with density of states (14 atoms, 96 k-points, 768-point k-mesh for the density of states): 46 s on 16 vCPUs (AMD EPYC).", "Together these used 39 vCPU-minutes."]}}